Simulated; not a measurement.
{"formula": "In3ZrF7", "space_group": "P1", "property": "phonon spectrum", "method": {"name": "harmonic phonons by finite displacements in r²SCAN+rVV10", "program": "The DFT code for the forces and phonopy 4.13 for the interpolation, with our own scripts for the force constants and sums", "known_error": "In our tests of r²SCAN on insulators without moments, the highest optical frequency at Γ, without any longitudinal shift, was typically 1.3% from the measured one (91 crystals) and the entropy at 298 K 1.2% (62), with nine in ten within about 6 and 4%, but one soft polar mode was 30% too low."}, "notes": ["The force constants are from frozen waves at 8 distinct wavevectors, on a superlattice that is at least 10 Å across.", "The LO–TO splitting is from Born charges and ε∞ found by perturbation theory with r²SCAN.", "The optical frequencies at Γ are without the shift of the longitudinal modes.", "The sums over the modes are given whether or not the crystal survives to each temperature, and leave out anharmonicity and thermal expansion.", "An instability between the calculated wavevectors could be missed, as could a weak one to a uniform strain.", "The Debye temperature is that of a Debye spectrum with the same mean frequency, and can lie far from the usual one, which rests on the sound waves.", "Wavevectors q are in the reciprocal axes of the conventional cell.", "The remaining notes are on the crystal's structure and ground state.", "The gap of a halide in r²SCAN+rVV10 is typically 25 to 35% too narrow, by our tests."], "caution": "Some of these results are doubtful; see the notes after them.", "structure": {"cell": {"a": 5.223, "b": 6.39, "c": 6.407, "alpha": 105.53, "beta": 108.59, "gamma": 93.67}, "sites": [["In", "1a", 0, 0, 0], ["In", "1a", 0.2356, 0.77, 0.447], ["In", "1a", 0.7243, 0.1811, 0.4178], ["Zr", "1a", 0.4773, 0.4727, 0.8978], ["F", "1a", 0.1809, 0.3808, 0.5752], ["F", "1a", 0.201, 0.3627, 0.0189], ["F", "1a", 0.3697, 0.7727, -0.0757], ["F", "1a", 0.5876, 0.1721, 0.822], ["F", "1a", 0.7428, 0.5587, 0.7539], ["F", "1a", 0.7596, 0.5726, 0.2164], ["F", "1a", 0.9773, 0.972, 0.6392]], "relaxed_in": "r²SCAN+rVV10", "starting_structure": "a calculated one from the Alexandria database"}, "values": {"has_imaginary_modes": false, "highest_frequency_cm-1": 568, "optical_frequencies_at_gamma_cm-1": [43, 48, 53, 64, 66, 70, 80, 83, 91, 110, 111, 121, 130, 136, 137, 143, 176, 187, 196, 206, 221, 230, 237, 275, 419, 447, 457, 462, 474, 565], "highest_longitudinal_frequency_at_gamma_cm-1": 566, "frequencies_at_zone_boundary_cm-1": {"q = (0, 1/2, 1/2)": [25, 27, 37, 43, 47, 52, 59, 63, 69, 80, 83, 88, 98, 108, 114, 135, 139, 147, 152, 181, 184, 193, 208, 226, 234, 251, 308, 420, 441, 462, 475, 505, 564], "q = (1/2, 1/2, 1/2)": [27, 36, 41, 44, 49, 53, 60, 68, 73, 78, 87, 93, 97, 102, 111, 122, 135, 143, 159, 182, 198, 209, 215, 217, 228, 252, 290, 422, 453, 467, 472, 481, 566], "q = (1/2, 1/2, 0)": [29, 37, 38, 47, 49, 54, 63, 66, 72, 77, 82, 92, 98, 101, 116, 129, 134, 141, 156, 187, 202, 208, 209, 216, 241, 245, 274, 421, 450, 465, 475, 484, 567], "q = (1/2, 0, 1/2)": [32, 40, 46, 53, 54, 57, 60, 72, 75, 82, 83, 97, 97, 106, 120, 134, 139, 143, 145, 190, 197, 200, 210, 219, 232, 261, 283, 419, 447, 464, 469, 497, 567], "q = (0, 1/2, 0)": [33, 37, 41, 50, 52, 56, 64, 71, 73, 79, 85, 97, 101, 112, 123, 132, 140, 145, 155, 184, 196, 199, 211, 227, 241, 244, 272, 421, 444, 464, 475, 533, 565], "q = (0, 0, 1/2)": [34, 39, 40, 45, 50, 55, 58, 62, 72, 79, 86, 95, 105, 109, 120, 125, 136, 146, 156, 173, 191, 201, 206, 226, 228, 250, 304, 439, 448, 458, 464, 518, 565], "q = (1/2, 0, 0)": [35, 40, 46, 48, 59, 62, 68, 69, 76, 79, 86, 93, 101, 106, 123, 130, 138, 144, 154, 181, 194, 198, 211, 215, 228, 260, 277, 422, 444, 466, 473, 497, 568]}, "dispersion_cm-1": {"(ζ, 0, 0)": {"ζ = 0": [0, 0, 0, 43, 49, 57, 65, 69, 70, 83, 86, 105, 110, 113, 122, 135, 136, 140, 149, 180, 195, 204, 211, 222, 232, 252, 275, 426, 449, 459, 472, 523, 565], "ζ = 1/4*": [20, 26, 41, 48, 54, 58, 63, 66, 73, 80, 86, 99, 104, 109, 122, 130, 137, 148, 150, 180, 194, 201, 213, 218, 230, 256, 277, 424, 447, 462, 474, 508, 568], "ζ = 1/2": [35, 40, 46, 48, 59, 62, 68, 69, 76, 79, 86, 93, 101, 106, 123, 130, 138, 144, 154, 181, 194, 198, 211, 215, 228, 260, 277, 422, 444, 466, 473, 497, 568]}, "(0, ζ, 0)": {"ζ = 0": [0, 0, 0, 47, 52, 59, 66, 70, 79, 83, 86, 100, 111, 113, 123, 133, 136, 142, 161, 183, 195, 198, 213, 230, 237, 240, 276, 421, 449, 458, 473, 535, 565], "ζ = 1/4*": [23, 26, 33, 49, 51, 57, 64, 70, 77, 80, 84, 98, 105, 112, 123, 132, 140, 142, 158, 183, 196, 198, 212, 228, 239, 241, 274, 421, 446, 462, 474, 534, 565], "ζ = 1/2": [33, 37, 41, 50, 52, 56, 64, 71, 73, 79, 85, 97, 101, 112, 123, 132, 140, 145, 155, 184, 196, 199, 211, 227, 241, 244, 272, 421, 444, 464, 475, 533, 565]}, "(0, 0, ζ)": {"ζ = 0": [0, 0, 0, 45, 52, 55, 65, 68, 77, 81, 86, 106, 110, 115, 121, 134, 137, 140, 150, 176, 187, 206, 215, 222, 231, 238, 313, 435, 448, 459, 462, 523, 566], "ζ = 1/4*": [22, 26, 36, 43, 48, 55, 59, 67, 71, 81, 86, 101, 107, 112, 120, 128, 136, 145, 153, 176, 188, 203, 210, 223, 230, 246, 309, 437, 447, 459, 464, 521, 566], "ζ = 1/2": [34, 39, 40, 45, 50, 55, 58, 62, 72, 79, 86, 95, 105, 109, 120, 125, 136, 146, 156, 173, 191, 201, 206, 226, 228, 250, 304, 439, 448, 458, 464, 518, 565]}}, "density_of_states": {"bin_width_cm-1": 40, "percent_of_modes": [7, 22, 15, 13, 7, 11, 4, 2, 0, 0, 3, 9, 3, 0, 3]}, "mean_frequency_cm-1": 190, "mean_frequency_by_element_cm-1": {"In": 73, "Zr": 224, "F": 235}, "debye_temperature_of_the_mean_frequency_K": 364, "widest_gap_cm-1": 98, "branch_groups": [{"branches": 26, "range_cm-1": [0, 261], "kinetic_energy_percent": {"F": 58, "In": 34}}, {"branches": 1, "range_cm-1": [272, 318], "kinetic_energy_percent": {"F": 91}}, {"branches": 5, "range_cm-1": [416, 535], "kinetic_energy_percent": {"F": 82, "Zr": 18}}, {"branches": 1, "range_cm-1": [564, 568], "kinetic_energy_percent": {"F": 99}}], "zero_point_energy_meV_per_atom": 35.3, "vibrational_free_energy_meV_per_atom": {"50 K": 34, "100 K": 28, "200 K": 5, "298 K": -28, "600 K": -172, "1000 K": -420}, "vibrational_entropy_J_per_K_mol_atoms": {"50 K": 6.8, "100 K": 15.5, "200 K": 28.1, "298 K": 36.7, "600 K": 53.2, "1000 K": 65.8}, "isochoric_heat_capacity_J_per_K_mol_atoms": {"50 K": 9.5, "100 K": 15.5, "200 K": 20.6, "298 K": 22.6, "600 K": 24.3, "1000 K": 24.7}, "isochoric_specific_heat_at_298_K_J_per_g_K": 0.437, "mean_on_site_force_constant_N_per_m": {"In": 52, "Zr": 430, "F": 88}, "rms_displacement_along_one_axis_at_298_K_Å": null, "rms_displacement_along_one_axis_at_0_K_Å": null, "rms_displacement_by_axis_at_298_K_Å": null}, "ground_state": {"method": "r²SCAN+rVV10", "program": "dft", "energy_above_hull_meV_per_atom": 60, "magnetic_order": "none"}, "notes_on_the_results": {"notes": ["No mode is imaginary at the wavevectors that were calculated. Between them the interpolation dips to 10i cm⁻¹ in a few modes, which is probably its own error. Calculated directly at q = (1/8, 1/8, −1/8), where it gave 7i, the lowest mode is 15 cm⁻¹.", "The zone's boundary is listed only where a wave doubles the cell. The softest mode there has 48% of its kinetic energy on F, 33% on In and 19% on Zr. F moves furthest.", "The displacements are unsettled and may be far off, and the sums at 50 to 200 K are less sure than the rest, since they rest on the longest waves, which the interpolation makes too soft.", "The dispersion's lines are in the reciprocal axes of the conventional cell, and run from Γ up to the wave that doubles the primitive cell. A point with * is interpolated, which is least sure for the lowest branches, and can make a real mode imaginary. At ζ = 0 the longitudinal modes have their shift for that direction. Here the interpolation may well make the lowest modes too soft.", "The remaining notes are on the crystal's structure and ground state.", "The crystal's relaxation moved far from the starting structure."]}, "run_times": {"this_property": ["r²SCAN+rVV10 single point, 332 runs: from 6 s (11 atoms, 128 k-points) to 1.8 min (88 atoms, 20 k-points) on 16 vCPUs, summing to 1.8 h.", "r²SCAN DFPT permittivity and Born charges with their ground state (11 atoms, 80 k-points, further k-points of its own for the field's response): 25 s on 16 vCPUs (AMD EPYC).", "phonopy, phonon spectrum and thermal properties from given force constants (11 atoms): 5 s on 4 vCPUs (AMD EPYC).", "phonopy, phonon density of states from given force constants (11 atoms): 3 s on 4 vCPUs (AMD EPYC).", "phonopy, phonon dispersion from given force constants (11 atoms): 2 s on 4 vCPUs (AMD EPYC).", "Together these used 29 vCPU-hours."]}}